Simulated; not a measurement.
{"formula": "Ti6RhSb2", "space_group": "P-62m", "property": "relaxed structure and formation energy", "method": {"name": "r²SCAN", "program": "dft", "known_error": "On compounds other than oxides and halides in our tests, it missed measured formation enthalpies by 0.06 eV per atom and volumes by 1.6% on average. Its competing phases and elements may have used any of our builds. Put on one zero, their energies agreed within 0.13 meV per atom in nine of ten, but about one magnetic run in fifty ended in another state."}, "notes": ["A learned potential took the relaxation's first steps, and DFT finished it. No distortion of lower symmetry was looked for, except any that an order of spins or orbitals brings, so the crystal may be unstable against one.", "The values with spin–orbit coupling rest on a further run, with no atom moved. All the others leave it out.", "The hull is built from a list of measured and predicted phases of these elements, in the same method. Most of those were relaxed by a learned potential and then loosely by DFT, which in a few left the potential's cell as it was.", "In our tests the cohesive energies of 22 transition metals missed by 0.4 eV per atom on average, and a compound carries its elements' errors in proportion.", "The states at the Fermi level are averaged over about 0.1 eV.", "A label such as Ti1 counts that element's sites, in the structure's order.", "The formation energy is relative to ω-Ti (lower in r²SCAN than its usual form), fcc Rh and rhombohedral Sb.", "Our list of phases has no other structure of this formula, so none was compared."], "structure": {"cell": {"a": 7.37, "c": 3.418}, "sites": [["Ti", "3f", 0.3993, 0, 0], ["Ti", "3g", 0.7506, 0, 0.5], ["Rh", "1a", 0, 0, 0], ["Sb", "2d", "1/3", "2/3", 0.5]], "relaxed_in": "r²SCAN", "before_relaxation": {"source": "a calculated one from the Open Quantum Materials Database", "space_group": "P-62m", "cell": {"a": 7.396, "c": 3.401}, "sites": [["Ti", "3f", 0.3972, 0, 0], ["Ti", "3g", 0.7493, 0, 0.5], ["Rh", "1a", 0, 0, 0], ["Sb", "2d", "1/3", "2/3", 0.5]]}}, "values": {"formation_energy_eV_per_atom": -0.54, "energy_above_hull_meV_per_atom": 50, "cohesive_energy_eV_per_atom": 4.83, "band_gap_eV": 0.0, "states_at_fermi_level_per_eV_per_atom": 0.73, "unenhanced_sommerfeld_coefficient_mJ_per_K2_per_mol_of_atoms": 1.72, "density_g_per_cm3": 6.54, "volume_Å3_per_atom": 17.86, "magnetic_order": "none", "formation_energy_with_spin_orbit_eV_per_atom": -0.539, "band_gap_with_spin_orbit_eV": 0.0, "states_at_fermi_level_with_spin_orbit_per_eV_per_atom": 0.73, "dimensions_of_bonding": 3, "is_polar": false, "nearest_neighbours_Å": {"Ti–Rh": 2.51, "Ti–Sb": 2.82}, "neighbours": {"Ti1": "4 Sb at 2.83 Å, 1 Rh at 2.94 Å and 8 Ti (4 at 3.09, 2 at 3.10 and 2 at 3.42 Å)", "Ti2": "2 Rh at 2.51 Å (86° apart), 2 Sb at 2.82 Å and 10 Ti at 3.09 to 3.42 Å", "Rh": "9 Ti (6 at 2.51 and 3 at 2.94 Å)", "Sb": "9 Ti (3 at 2.82 and 6 at 2.83 Å)"}, "shortest_distances_of_other_pairs_Å": {"Rh–Rh": 3.42, "Sb–Sb": 3.42}, "lowest_mixture_of_other_formulas": [{"formula": "Ti2Sb", "space_group": "Cmce", "share_of_atoms": 0.667, "formation_energy_eV_per_atom": -0.551, "structure_is_from": "our own calculations"}, {"formula": "Ti2Rh", "space_group": "I4/mmm", "share_of_atoms": 0.333, "formation_energy_eV_per_atom": -0.667, "structure_is_from": "the Materials Project"}], "energy_above_that_mixture_meV_per_atom": 50}, "notes_on_the_results": {"notes": ["No lower state came from starting with parallel or opposed spins. The first, coarse run had moments, which died in the relaxation."]}, "run_times": {"relaxation_and_ground_state": ["The learned potential PET-MAD, first guess at the structure, which DFT may not use (9 atoms): 14 s on 4 vCPUs (AMD EPYC).", "r²SCAN single point, 10 runs (9 atoms): from 6 s (250 k-points, light settings) to 21 s (250 k-points, spin-polarised, light settings) on 4 vCPUs (AMD EPYC), summing to 2.3 min.", "r²SCAN single point, 2 runs (18 atoms, spin-polarised, light settings): 26 s (5×5×5 k-mesh) and 35 s (180 k-points) on 16 vCPUs (AMD EPYC).", "r²SCAN relaxation, 2 runs (9 atoms, 275 k-points, spin-polarised, 4 steps): 15 to 19 s each on 16 vCPUs (AMD EPYC).", "r²SCAN single point with band energies (9 atoms, 324 k-points, bands at 140 k-points): 12 s on 16 vCPUs (AMD EPYC).", "r²SCAN single point with density of states (9 atoms, 144 k-points, 1,152-point k-mesh for the density of states): 15 s on 4 vCPUs (AMD EPYC).", "r²SCAN+SOC single point with density of states (9 atoms, 144 k-points, 1,152-point k-mesh for the density of states): 28 s on 16 vCPUs (AMD EPYC).", "Together these used 47 vCPU-minutes."]}}